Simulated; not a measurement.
{"formula": "Al2MoO6", "space_group": "P4_2/mnm", "property": "point defect", "of": {"defect": "Mo vacancy"}, "method": {"name": "r²SCAN supercell at one k-point, searched from several starting structures in PBEsol, corrected for its size, and set against HSE06's band edges", "program": "VASP 6.6.1, with our DFT code for the band edges and the permittivity, and pydefect 0.10.1 for the correction"}, "notes": ["At a charge of −4 or above, the vacancy's holes can bond the anions around it in many ways. So further starting structures brought those anions together, or moved one towards the empty site. The most promising new structures, if any, were also relaxed in r²SCAN, and count where it finds them clearly lower. A still lower one isn't ruled out.", "The remaining notes are on the crystal's structure and ground state.", "The gap in r²SCAN is typically 20 to 30% too narrow, by our tests."], "caution": "Some of these results are doubtful; see the notes after them.", "values": {"host_band_gap_eV": 2.21, "stable_charges": null, "transition_levels": [{"charges": "+1/0", "above_valence_band_eV": null, "below_conduction_band_eV": null}, {"charges": "0/-1", "above_valence_band_eV": null, "below_conduction_band_eV": null}, {"charges": "-1/-2", "above_valence_band_eV": 1.84, "below_conduction_band_eV": 0.37}], "formation_energy_with_fermi_level_at_valence_band_top_eV": {"+1": 8.92, "0": null, "-1": 11.63, "-2": 13.48, "-3": 15.72, "-4": 18.23, "-5": 20.57, "-6": 23.01}, "formation_energy_with_fermi_level_in_mid_gap_eV": null, "growth_for_these_energies": {"favours_the_defect": "most", "chemical_potentials_from_elements_at_0_K_eV": {"Mo": -5.14}, "in_equilibrium_with": ["the phases into which the crystal would decompose, in its place", "O₂ gas at 1000 K and 1 bar", "solid Al₂O₃ from the Materials Project", "solid Al₂Mo₃O₁₂ from the Materials Project"]}, "opposite_growth": {"chemical_potentials_from_elements_at_0_K_eV": {"Mo": -2.27}, "in_equilibrium_with": ["the phases into which the crystal would decompose, in its place", "solid Al₂O₃ from the Materials Project", "solid Al₂Mo₃O₁₂ from the Materials Project", "solid Mo₄O₁₁ from OQMD"], "adds_to_formation_energy_eV": 2.87}, "unpaired_electrons": {"+1": 3, "0": 0, "-1": 1, "-2": 0}}, "structure": {"cell": {"a": 4.487, "c": 8.572}, "sites": [["Al", "4e", 0, 0, 0.336], ["Mo", "2a", 0, 0, 0], ["O", "4f", 0.305, 0.305, 0], ["O", "8j", 0.3019, 0.3019, 0.3338]], "relaxed_in": "r²SCAN", "starting_structure": "a calculated one from the Alexandria database"}, "ground_state": {"method": "r²SCAN", "program": "our DFT code", "energy_above_hull_meV_per_atom": 60, "magnetic_order": "none"}, "notes_on_the_results": {"notes": ["Charges from +2 to −6 were calculated, in a supercell of 90 atoms whose images lie 9.7 Å apart. There, at one mean-value k-point, away from Γ, VASP relaxed 74 defect structures with PBEsol, and then, with r²SCAN, the best at each charge that the defect held. A relaxation stops, often at its first step in the second functional, once it is predicted to gain under 4 meV more in the first or 8 meV in the second, and that gain is counted. One that runs out of steps may have up to 50 meV left. The size correction (after Kumagai and Oba) uses a static permittivity of 25.", "Aligned by the mean electrostatic potential, HSE06's valence-band top lies 0.77 eV below r²SCAN's, and its conduction-band bottom 0.22 eV above r²SCAN's, whose gap is 1.22 eV with the supercell's settings. Unless it is said below, a deep level stays put while those edges move, so its depth changes by that edge's shift.", "At a charge of −2, one O atom nearby moves 1.7 Å, into the empty site, and then has 2 O at 1.45 to 1.50 Å. At a charge of −1, with one unpaired electron and 62% of the atoms' spin on one O, one O atom nearby moves 2.0 Å, into the empty site, and then has 2 O at 1.46 Å. At a charge of +1, with three unpaired electrons and 78% of the atoms' spin on three O, one O atom nearby moves 2.0 Å, into the empty site, and then has 2 O at 1.44 to 1.47 Å.", "At a charge of 0 it or the atoms near it can rearrange, but the best such structure that was found misses being stable by 0.37 eV where it comes nearest: one O atom nearby moves 2.5 Å, into the empty site, and then has 1 O at 1.31 Å.", "These energies put the crystal 60 meV per atom above its competing phases of other formulas, so it is taken as level with them, which narrows the chemical potentials' range or fixes them.", "The following capture's numbers are only for information, and aren't settled, since the energy of one of its two charges isn't. At a charge of 0 the defect can capture an electron from the conduction-band bottom, which frees 1.23 eV. The atoms then rearrange, by 16.0 amu^½ Å in mass-weighted distance, and give 1.14 eV to phonons, so the emission peaks at 0.08 eV. Of that relaxation, 0.33 eV is the correction for the cell's size, mostly for the ions' polarisation beyond it. The motion and its forces are only those within the cell. An atom moves by 1.5 Å or more, so that distance is too long if a like site lies nearer. By the forces that set off that motion, the phonons' mean energy is 41 meV, and so the Huang–Rhys factor is 28. That makes the band 0.51 eV wide at half its height in the cold, and 0.63 eV at 300 K. The two states' parabolas cross 0.00 eV up, which is the classical barrier to capture without light. Any error in HSE06's gap passes into these energies. This capture is at the level (0/−1), 0.98 eV above the valence-band top and 1.23 eV below the conduction-band bottom. That isn't among the levels above, since the state at a charge of 0 misses being stable by 0.37 eV where it comes nearest. In that state, one O atom nearby moves 2.5 Å, into the empty site, and then has 1 O at 1.31 Å.", "The closed shell at a charge of 0 came out unstable beside a stable open one, from whose structure it wasn't started. So a lower form or spin of it may have been missed, and its energy and levels aren't settled. That charge may be the lowest in mid-gap, so the energy there isn't settled. With the Fermi level at the conduction-band bottom, Al on Mo's site and a distant vacancy of Al together cost 7.8 eV less, so there this vacancy may turn into such a pair.", "These numbers aren't settled, and are only for information. The charges that came out stable are +1, −1 and −2. With the Fermi level at the valence-band top, the formation energy came out at 10.65 eV at a charge of 0. Counted from the valence-band top, the runs put the level (+1/−1) at 1.35 eV. In mid-gap the formation energy came out at 10.03 eV.", "With the Fermi level at the valence-band top, the formation energy is 10.83 eV at a charge of +2. By these runs that charge is never stable, and in a larger cell the defect may not keep it.", "O₂ is taken as no richer than at 1000 K and 1 bar, and all else is at 0 K. No growth is in equilibrium with so unstable a crystal. Its own atoms' chemical potentials are on average 0.06 eV higher than those that are used, and one element's may be many times that, which would shift the formation energies, but not the levels.", "The size correction reaches 4.5 eV, so the energy at a charge of −4, −5 and −6 is less sure. By this method, the last electron at a charge of −2 is bound hardly more deeply, if at all, than one that traps itself in the perfect crystal, which gains 0.27 eV with its self-interaction avoided. So it may belong or pass to the host, and that charge may not be stable. Each charge's spin was chosen at a k-point that splits degenerate levels, and in PBEsol unless another came close there, so a higher one may be the true one. Only the nearest neighbours are listed, so longer bonds may be left out."], "on_the_method": {"known_error": "This sort of defect wasn't checked systematically, but donors' levels deeper than 0.1 eV were 0.4 eV from measured ones on average, and anion vacancies' 0.6 eV; formation energies were 0.5 eV off for Schottky and Frenkel pairs, nearly all in halides, and a like calculation of neutral oxygen vacancies was 0.8 eV off."}}, "run_times": {"this_property": ["Our DFT code, r²SCAN single point (18 atoms, 75 k-points): 9 s on 4 vCPUs (AMD EPYC).", "Our DFT code, HSE06 single point (18 atoms, 108 k-points): 31 s on 16 vCPUs (AMD EPYC).", "Our DFT code, r²SCAN single point with band energies (18 atoms, 128 k-points, bands at 4 k-points): 13 s on 4 vCPUs (Intel Xeon Platinum 8375C).", "Our DFT code, r²SCAN DFPT Γ-point phonons, permittivity and Born charges with their ground state (18 atoms, 128 k-points, further k-points of its own for the field's response): 5 s on one H100 GPU.", "pydefect, finite-size charge corrections, 78 runs: 2 to 3 s each on 4 vCPUs, summing to 3.2 min.", "Its runs, timed or not, include those on the perfect crystal, and any on an element, but not those behind its hull of competing phases."]}}